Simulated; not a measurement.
{"formula": "CsUNpO6", "space_group": "Imma", "property": "electric field gradients and quadrupole couplings", "method": {"name": "r²SCAN+U (U = 1 eV on uranium and 1 eV on Np)", "program": "dft", "known_error": "In our tests on 74 crystals, none a known magnet or with a U, 83 quadrupole couplings lay typically 10% from the measured ones, but small ones can be far off, and in four salts with nearly degenerate d orbitals Fe's Mössbauer splittings were mostly 1.6 to 3 times too large."}, "notes": ["The gradients are for atoms at rest. Vzz is the tensor's principal value of largest size. A coupling is the size of eQVzz/h, for the isotope's tabulated quadrupole moment Q (Stone, IAEA, INDC(NDS)-0833, 2021). A site's number counts its element's sites in the structure's order.", "Spin–orbit coupling is left out, which can move the gradients at and beside U and Np. In our tests it moved some heavy elements' by next to nothing, and Bi's in Bi₂Se₃ by over half.", "The gradients are those of the magnetic state, whose order, uneven filling of the orbitals or slight distortion can give a site a gradient or an asymmetry that the structure's symmetry forbids. Where it makes a site's atoms differ, the largest is given. An NQR line leaves out the hyperfine field of that order, which would split it.", "The remaining notes are on the crystal's structure and ground state.", "The ground state's moments on neptunium are the spins alone, without the orbital moments that spin–orbit coupling brings. The real moments on neptunium, and their order, may be quite different, or they may vanish.", "In our tests on UO₂, CeO₂ and CeF₃, the gap in r²SCAN+U was about 1 to 3 eV too narrow (against the measured gaps in Chen and Kaltsoyannis, J. Phys. Chem. C 126, 11426, 2022; Lukens et al., Chemical Science, 2023; and Itoh et al., Journal of Luminescence, 2009).", "With spin–orbit coupling a gap in r²SCAN+U is usually too narrow, so it needn't be nearer the real one than the gap without.", "r²SCAN+U can choose the wrong magnetic order, or give one to a crystal that really has none."], "caution": "Some of these results are doubtful; see the notes after them.", "structure": {"cell": {"a": 7.789, "b": 7.96, "c": 11.255}, "sites": [["Cs", "4e", 0, 0.25, 0.6197], ["U", "4a", 0, 0, 0], ["Np", "4c", 0.25, 0.25, 0.25], ["O", "4e", 0, 0.25, 0.3183], ["O", "4e", 0, 0.25, 0.9363], ["O", "16j", 0.1885, 0.0578, 0.1217]], "relaxed_in": "r²SCAN+U (U = 1 eV on uranium and 1 eV on Np)", "starting_structure": "a calculated one from the Alexandria database"}, "values": {"sites": {"Cs": {"Vzz_1e21_V_per_m2": -0.43, "asymmetry": 0.85, "isotope": "133Cs", "quadrupole_coupling_size_MHz": 0.036, "highest_NQR_line_MHz": 0.007}, "U": {"Vzz_1e21_V_per_m2": null}, "Np": {"Vzz_1e21_V_per_m2": null}, "O1": {"Vzz_1e21_V_per_m2": 3.19, "asymmetry": 0.58, "Vzz_axis": "along a", "isotope": "17O", "quadrupole_coupling_size_MHz": 1.97, "highest_NQR_line_MHz": 0.56}, "O2": {"Vzz_1e21_V_per_m2": 2.37, "asymmetry": 0.51, "Vzz_axis": "along b", "isotope": "17O", "quadrupole_coupling_size_MHz": 1.47, "highest_NQR_line_MHz": 0.421}, "O3": {"Vzz_1e21_V_per_m2": 2.43, "asymmetry": 0.44, "Vzz_axis": "at 16° to its shortest bond (to U)", "isotope": "17O", "quadrupole_coupling_size_MHz": 1.5, "highest_NQR_line_MHz": 0.436}}}, "ground_state": {"method": "r²SCAN+U", "program": "dft", "energy_above_hull_meV_per_atom": 34, "magnetic_order": "antiferromagnetic"}, "notes_on_the_results": {"notes": ["In 10²¹ V/m², Vzz comes out as +4.95 (asymmetry 0.11) at U and −6.69 (asymmetry 0.25) at Np. That isn't given as a value, since the f shell may be partly filled, and this calculation can't be relied on for which of its orbitals are filled.", "By Löwdin's projections, O1's p orbital along the axis of Vzz holds 1.48 electrons, and the two across it 1.62 each on average; O2's p orbital along the axis of Vzz holds 1.50 electrons, and the two across it 1.61 each on average; O3's p orbital along the axis of Vzz holds 1.49 electrons, and the two across it 1.62 each on average. These counts move charge from anions to cations, so they compare only between sites with like neighbours, and to about 0.03 electron. In our tests an imbalance of under 0.2 electron followed the gradient poorly.", "Where the asymmetry is near 1, Vzz's sign and axis say little.", "The remaining notes are on the crystal's structure and ground state.", "The electrons with a U may settle in several states, and this is the lowest that a search found in this cell.", "The ground state's band edges weren't searched for again with spin–orbit coupling, so its gap with that may be too wide."]}, "run_times": {"this_property": ["r²SCAN+U single point with electric field gradients (36 atoms, 64 k-points, spin-polarised): 2.2 min on 16 vCPUs (Intel Xeon).", "r²SCAN+U single point (36 atoms, 64 k-points, spin-polarised): 3.2 min on 16 vCPUs (Intel Xeon).", "Together these used 87 vCPU-minutes."]}}